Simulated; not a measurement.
{"formula": "Fr(H2SeO3)(HSeO3)", "space_group": "P1", "property": "relaxed structure and formation energy", "method": {"name": "r²SCAN", "program": "dft", "known_error": "On oxides and halides in our tests, it missed measured formation enthalpies by 0.07 eV per atom and volumes by 1% on average."}, "notes": ["The values with spin–orbit coupling rest on a further run, with no atom moved. All the others leave it out.", "The hull is built from a list of measured and predicted phases of these elements, in the same method. Most of those were relaxed by a learned potential and then loosely by DFT, which in a few left the potential's cell as it was.", "The formation energy leaves out zero-point energy, which matters with so much hydrogen.", "A label such as Fr1 counts that element's sites, in the structure's order.", "Our list of phases has no other structure of this formula, so none was compared.", "Nearly all the compounds of Fr from which the hull is built are copies of like elements' compounds, so a missing competing phase is likelier than usual.", "Francium has no stable isotope, so this crystal is radioactive.", "The gap in r²SCAN is typically 20 to 30% too narrow, by our tests."], "structure": {"cell": {"a": 6.007, "b": 6.584, "c": 9.438, "alpha": 92.21, "beta": 106.48, "gamma": 91.51}, "sites": [["Fr", "1a", 0, 0, 0], ["Fr", "1a", 0.2369, 0.5271, 0.3302], ["H", "1a", 0.3645, 0.0522, 0.4112], ["H", "1a", 0.5751, 0.7802, 0.6739], ["H", "1a", 0.5875, 0.2778, 0.1375], ["H", "1a", 0.6402, 0.2977, 0.6492], ["H", "1a", 0.6591, 0.7757, 0.2053], ["H", "1a", 0.8818, 0.4781, 0.9279], ["Se", "1a", 0.3157, 0.0337, 0.6949], ["Se", "1a", 0.5066, 0.5148, 0.9518], ["Se", "1a", 0.7405, 0.0401, 0.3852], ["Se", "1a", 0.9423, 0.5307, 0.6509], ["O", "1a", 0.0273, 0.4357, 0.8201], ["O", "1a", 0.2211, 0.0976, 0.5177], ["O", "1a", 0.4064, 0.7799, 0.6736], ["O", "1a", 0.4318, 0.0254, 0.3239], ["O", "1a", 0.4448, 0.3184, 0.0585], ["O", "1a", 0.4712, 0.7202, 0.0484], ["O", "1a", 0.5715, 0.1601, 0.7614], ["O", "1a", 0.678, 0.3836, 0.5708], ["O", "1a", 0.7776, 0.8001, 0.3053], ["O", "1a", 0.7924, 0.1984, 0.2658], ["O", "1a", 0.8146, 0.5074, 0.0148], ["O", "1a", 0.8405, 0.7583, 0.6762]], "relaxed_in": "r²SCAN", "before_relaxation": {"source": "a guess, made by putting other elements into another crystal's structure, with its cell estimated from like compounds, by learned potentials and a fit to DFT's volumes", "space_group": "P1", "cell": {"a": 5.947, "b": 6.707, "c": 9.496, "alpha": 92.15, "beta": 105.6, "gamma": 91.53}, "sites": [["Fr", "1a", 0, 0, 0], ["Fr", "1a", 0.2277, 0.524, 0.337], ["H", "1a", 0.3558, 0.0601, 0.4074], ["H", "1a", 0.5705, 0.7814, 0.6716], ["H", "1a", 0.5843, 0.2833, 0.1396], ["H", "1a", 0.6293, 0.301, 0.6559], ["H", "1a", 0.6551, 0.7765, 0.2036], ["H", "1a", 0.8921, 0.4763, 0.9364], ["Se", "1a", 0.3077, 0.0325, 0.6924], ["Se", "1a", 0.5116, 0.5195, 0.9573], ["Se", "1a", 0.7341, 0.0403, 0.3793], ["Se", "1a", 0.9373, 0.5293, 0.6578], ["O", "1a", 0.0277, 0.4269, 0.823], ["O", "1a", 0.2184, 0.1094, 0.5193], ["O", "1a", 0.3948, 0.7845, 0.6572], ["O", "1a", 0.4228, 0.035, 0.319], ["O", "1a", 0.4398, 0.3363, 0.0699], ["O", "1a", 0.4761, 0.7302, 0.0458], ["O", "1a", 0.5666, 0.1532, 0.7651], ["O", "1a", 0.6645, 0.3921, 0.5801], ["O", "1a", 0.7676, 0.7985, 0.3057], ["O", "1a", 0.795, 0.1888, 0.2573], ["O", "1a", 0.8215, 0.5065, 0.0231], ["O", "1a", 0.8433, 0.7544, 0.6938]]}}, "values": {"formation_energy_eV_per_atom": -1.089, "energy_above_hull_meV_per_atom": 0, "band_gap_eV": 4.68, "gap_is_direct": true, "least_direct_gap_eV": 4.68, "density_g_per_cm3": 4.46, "volume_Å3_per_atom": 14.89, "magnetic_order": "none", "formation_energy_with_spin_orbit_eV_per_atom": -1.087, "band_gap_with_spin_orbit_eV": 4.68, "least_direct_gap_with_spin_orbit_eV": 4.68, "dimensions_of_bonding": 3, "is_polar": true, "nearest_neighbours_Å": {"H–O": 1.01, "Se–O": 1.65, "Fr–O": 3.14}, "neighbours": {"Fr1 and Fr2": "11 O at 3.14 to 3.78 Å and 1 Se at 3.88 to 3.92 Å [more O from 4.05 Å]", "H1, H2, H3, H4, H5 and H6": "1 O at 1.01 to 1.03 Å, facing 1 O at 1.52 to 1.61 Å (O–H···O 169 to 177°)", "Se1 and Se4": "3 O at 1.67 to 1.79 Å and 1 Fr at 3.88 to 3.92 Å", "Se2 and Se3": "3 O at 1.65 to 1.78 Å [SeO₃ trigonal pyramid]", "O1, O2, O7 and O12": "1 H at 1.52 to 1.60 Å (bonded to another atom), 1 Se at 1.67 to 1.68 Å and 1 Fr at 3.14 to 3.41 Å", "O3 and O8": "1 H at 1.01 to 1.02 Å, 1 Se at 1.79 Å and 1 Fr at 3.16 to 3.45 Å", "O4 and O11": "1 H at 1.03 Å, 1 Se at 1.78 Å and 3 Fr at 3.31 to 3.56 Å", "O5": "1 H at 1.01 Å, 1 Se at 1.76 Å and 2 Fr at 3.26 and 3.41 Å", "O6": "1 H at 1.61 Å (bonded to another atom), 1 Se at 1.65 Å and 3 Fr (1 at 3.35, 1 at 3.60 and 1 at 3.78 Å)", "O9": "1 H at 1.01 Å, 1 Se at 1.77 Å and 3 Fr (1 at 3.29, 1 at 3.74 and 1 at 3.77 Å)", "O10": "1 H at 1.58 Å (bonded to another atom), 1 Se at 1.65 Å and 2 Fr at 3.30 and 3.34 Å"}, "lowest_mixture_of_other_formulas": [{"formula": "H2SeO3", "space_group": "P2_12_12_1", "share_of_atoms": 0.5, "formation_energy_eV_per_atom": -0.882, "structure_is_from": "the Materials Project"}, {"formula": "FrHSeO3", "space_group": "P-1", "share_of_atoms": 0.5, "formation_energy_eV_per_atom": -1.256, "structure_is_by_analogy": true}], "energy_above_that_mixture_meV_per_atom": -20}, "notes_on_the_results": {"notes": ["DFT reaches this structure both by itself and after a learned potential has taken the relaxation's first steps. No distortion of lower symmetry was looked for, except any that an order of spins or orbitals brings, so the crystal may be unstable against one.", "The formation energy is relative to bcc Fr (a calculated form, as the solid has never been made), H₂ molecules, trigonal Se and O₂ molecules.", "The relaxed crystal is itself among the listed phases, one built by analogy with a form of CsH₃Se₂O₆.", "No moments survive from a start with parallel spins.", "The band gap is direct, at the zone-boundary point k = (0.5, 0, 0). Here k is in the reciprocal axes of the conventional cell."]}, "run_times": {"relaxation_and_ground_state": ["The learned potential PET-MAD, first guess at the structure, which DFT may not use (24 atoms): 17 s on 4 vCPUs (Intel Xeon).", "r²SCAN single point, 3 runs (24 atoms): from 43 s (96 k-points) to 53 s (24 k-points, spin-polarised) on 16 vCPUs (Intel Xeon), summing to 2.4 min.", "r²SCAN single point (24 atoms, 18 k-points): 39 s on 4 vCPUs (Intel Xeon).", "r²SCAN relaxation, 3 runs (24 atoms): from 55 s (18 k-points, 5 steps) to 2.9 min (30 k-points, 9 steps) on 16 vCPUs (Intel Xeon), summing to 6.4 min.", "r²SCAN single point with band energies, 3 runs (24 atoms, 24 k-points): from 22 s (bands at 24 k-points) to 51 s (bands at 130 k-points) on 16 vCPUs (Intel Xeon), summing to 95 s.", "r²SCAN+SOC single point with band energies (24 atoms, 18 k-points, bands at 10 k-points): 98 s on 16 vCPUs (Intel Xeon).", "Together these used 3.2 vCPU-hours."]}}